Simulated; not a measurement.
{"formula": "C9H6CrO3", "space_group": "P2_1/m", "property": "relaxed structure and formation energy", "method": {"name": "r²SCAN+rVV10", "program": "dft", "known_error": "On molecular and organic crystals with hydrogen in our tests, none with a Hubbard U, it put 14 formation energies 0.1 eV per atom below their measured enthalpies, and made volumes 5% too small, on average. Its competing phases and elements may have used any of our builds. Put on one zero, their energies agreed within 0.13 meV per atom in nine of ten, but about one magnetic run in fifty ended in another state."}, "notes": ["The hull is built from a list of measured and predicted phases of these elements, in the same method. Most of those were relaxed by a learned potential and then loosely by DFT, which in a few left the potential's cell as it was.", "In our tests the cohesive energies of 22 transition metals missed by 0.4 eV per atom on average, and a compound carries its elements' errors in proportion.", "The formation energy leaves out zero-point energy, which matters with so much hydrogen.", "The cohesive energy is relative to free atoms, and not to free molecules.", "An organic compound can lie far above the hull and still keep, since its bonds change only over high barriers.", "The groups are judged by their atoms' distances, and leave out bonds to metals.", "A label such as H1 counts that element's sites, in the structure's order.", "Our list of phases has no other structure of this formula, so none was compared.", "In a crystal of molecules, the gap in r²SCAN+rVV10 was typically 35 to 45% narrower than by G₀W₀ in our tests."], "structure": {"cell": {"a": 5.878, "b": 10.782, "c": 6.422, "beta": 99.8}, "sites": [["Cr", "2e", 0.1669, 0.25, 0.4828], ["H", "4f", 0.1074, 0.0187, 0.7316], ["H", "4f", 0.2559, 0.6345, 0.3968], ["H", "4f", 0.4698, 0.1351, 0.8642], ["C", "2e", 0.944, 0.25, 0.2491], ["C", "4f", 0.099, 0.6843, 0.3358], ["C", "4f", 0.1053, 0.1192, 0.7369], ["C", "4f", 0.3115, 0.1851, 0.8108], ["C", "4f", 0.3252, 0.1347, 0.3592], ["O", "2e", 0.7957, 0.25, 0.1048], ["O", "4f", 0.4275, 0.0631, 0.2759]], "relaxed_in": "r²SCAN+rVV10", "before_relaxation": {"source": "a measured one from the Crystallography Open Database", "space_group": "P2_1/m", "cell": {"a": 6.023, "b": 10.94, "c": 6.517, "beta": 100.73}, "sites": [["Cr", "2e", 0.1657, 0.25, 0.4788], ["H", "4f", 0.1114, 0.0213, 0.7294], ["H", "4f", 0.2464, 0.6354, 0.3959], ["H", "4f", 0.4708, 0.1363, 0.8569], ["C", "2e", 0.9426, 0.25, 0.2427], ["C", "4f", 0.0903, 0.685, 0.341], ["C", "4f", 0.1114, 0.1207, 0.7299], ["C", "4f", 0.3147, 0.1858, 0.8018], ["C", "4f", 0.3207, 0.1346, 0.355], ["O", "2e", 0.7982, 0.25, 0.0983], ["O", "4f", 0.4199, 0.0642, 0.2739]]}}, "values": {"formation_energy_eV_per_atom": -0.285, "energy_above_hull_meV_per_atom": 354, "cohesive_energy_eV_per_atom": 5.32, "band_gap_eV": 3.33, "gap_is_direct": false, "least_direct_gap_eV": 3.39, "density_g_per_cm3": 1.77, "volume_Å3_per_atom": 10.56, "magnetic_order": "none", "covalent_groups_of_non_metals_per_formula_unit": {"C6H6": 1, "CO": 3}, "dimensions_of_bonding": 0, "is_polar": false, "nearest_neighbours_Å": {"H–C": 1.08, "C–O": 1.16, "Cr–C": 1.81}, "neighbours": {"Cr": "9 C (3 at 1.81 to 1.82 and 6 at 2.22 to 2.25 Å)", "H1, H2 and H3": "1 C at 1.08 Å", "C1 and C5": "1 O at 1.16 Å and 1 Cr at 1.81 to 1.82 Å (O–C–Cr 177 to 178°)", "C2, C3 and C4": "1 H at 1.08 Å, 2 C at 1.40 to 1.42 Å (C–C–C 120°) and 1 Cr at 2.22 to 2.25 Å", "O1 and O2": "1 C at 1.16 Å"}, "lowest_mixture_of_other_formulas": [{"formula": "C", "share_of_atoms": 0.434}, {"formula": "Cr(OH)3", "space_group": "R-3", "share_of_atoms": 0.368, "formation_energy_eV_per_atom": -1.597, "structure_is_by_analogy": true}, {"formula": "CH4", "space_group": "I-43m", "share_of_atoms": 0.197, "formation_energy_eV_per_atom": -0.258, "structure_is_from": "the Materials Project"}], "energy_above_that_mixture_meV_per_atom": 354}, "measured": ["Measured at 100 K: a = 6.023 Å, b = 10.940 Å, c = 6.517 Å and β = 100.73° (Journal of the American Chemical Society, 2009; COD 4103814). The relaxed volume is 4.9% smaller. In the measured cell, the relaxed fractional coordinates put every atom within 0.07 Å of its measured place.", "Measured: formation enthalpy -441.4 kJ/mol.", "Measured: volume 11.10 Å³/atom (100 K, diffraction)."], "notes_on_the_results": {"notes": ["DFT reaches this structure both by itself and after a learned potential has taken the relaxation's first steps. No distortion of lower symmetry was looked for, except any that an order of spins or orbitals brings, so the crystal may be unstable against one.", "The strongest bonds, judged by their lengths, form separate CrH₆C₉O₃ groups, and the shortest contact between those is H–O at 2.43 Å. Between atoms other than H it is C–O at 3.08 Å.", "The formation energy is relative to antiferromagnetic bcc Cr, H₂ molecules, graphite and O₂ molecules.", "No moments survive from a start with parallel spins.", "The band gap is indirect, from the zone-boundary point k = (0, 0, 0.5) to the zone-boundary point k = (0.5, 0, 0). The least direct gap lies at the zone-boundary point k = (0.5, 0, 0). Here k is in the reciprocal axes of the conventional cell."]}, "run_times": {"relaxation_and_ground_state": ["The learned potential PET-OMat, first guess at the structure, which DFT may not use (38 atoms): 21 s on 4 vCPUs (AMD EPYC).", "r²SCAN+rVV10 single point, 2 runs (38 atoms, spin-polarised): 11 s (18 k-points) and 12 s (36 k-points) on 16 vCPUs (AMD EPYC).", "r²SCAN+rVV10 relaxation, 5 runs (38 atoms): from 9 s (36 k-points, 2 steps) to 24 s (18 k-points, 12 steps) on 16 vCPUs, summing to 74 s.", "r²SCAN+rVV10 single point with band energies, 2 runs (38 atoms, 36 k-points): 7 s (bands at 38 k-points) and 16 s (bands at 87 k-points) on 16 vCPUs (AMD EPYC).", "Together these used 33 vCPU-minutes."]}}